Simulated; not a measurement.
{"step": "CHNH2* → CHNH* + H*", "face": "Mo(111)", "about": "Part of a network of reactions for the thermal atomic layer deposition of Mo on itself. The slab was cut from the crystal at rev-vdW-DF2's lattice (a = 3.149 Å), and is 9.7 Å thick, with its lowest 50% of atoms held. In rev-vdW-DF2 its surface energy is 8% above that of the lowest face that was tried, (110). In rev-vdW-DF2's tests of this slab with Cl, CO and an adatom, a finer k-mesh than the energies' moved an energy of adsorption by up to 0.03 eV (1.5%), a wider cell (where the site was the same) by 0.010 eV (0.6%), and more held layers by 0.06 eV (3.7%), where the percentages are of those energies' mean size.", "method": "Plane-wave PAW DFT in our DFT code. rev-vdW-DF2 made the structures and vibrations, from starts that learned potentials proposed, and r²SCAN+rVV10, optB88-vdW and RPBE are single points on those structures. optB88-vdW is close kin to rev-vdW-DF2, so their agreement shows little, and RPBE has no dispersion, so it binds large fragments too weakly. A star marks what is adsorbed. Each fragment is alone in its cell on a clean face, where a film that grows is crowded and rough. Energies are electronic, with no zero-point energy unless they say so. The slab is Mo84, with its lowest 42 atoms held, in a cell of 1.20 nm² by 25 Å, with a dipole correction. Its k-mesh is 2×2 shifted for structures and 3×3 shifted for energies, which are extrapolated from a Gaussian smearing of 0.2 eV. Each energy had a search for lower electronic states. rev-vdW-DF2's also tested for a magnet, and the other methods have spin only where it found one. Wavenumbers are with the slab held still, so by the reduced mass the stretch of a bond to one of its atoms is too low, by up to about half where that atom is much the lighter. Reactants and products are each at their lowest found, and apart, from runs that aren't among those timed here. Atoms count as bonded within 1.22 times the sum of their covalent radii plus 0.1 Å, and hollows of different stacking aren't told apart.", "search": "The learned potential PET-MAD began 18 scans and 40 guesses with the bonds half made, and refined the lowest, which it also tried at 24 other places. Another learned potential climbed from 32 copies of the lowest tops. DFT tried 4 of the lowest paths, and a lower one may exist. Moves between sites and conformers are taken to be faster than the step. One calculator jumped between all these structures, which is the likely cause of any warning on its trajectory's energy.", "known_errors": ["Against 15 barriers of small molecules on Ru, Rh, Ir and NiAl, derived from measurements (three are those of functionals that match molecular beams, one of them RPBE), the mean absolute error was 0.41 eV (46% of the mean size) in rev-vdW-DF2, 0.50 (55%) in r²SCAN+rVV10, 0.35 (39%) in optB88-vdW and 0.16 (18%) in RPBE. On average rev-vdW-DF2 put the 7 from the gas 0.56 eV (77%) too low, the 5 splittings on the surface 0.29 eV (31%) too low and the 3 recombinations 0.28 eV (22%) too high. In rev-vdW-DF2, 29 differences between them of over 0.2 eV (0.87 on average) were 58% off, and 86% had the right sign. So rev-vdW-DF2 missed our pass mark (0.2 eV and 25%, with differences under 50% off and 85% right in sign). RPBE met it. Trends between faces are barely tested. No measured case had a halogen, a precursor or a large ligand, or was on Mo or a silicide.", "A random 162 steps were searched again on PET-MAD alone, about three times as hard and from another seed. In rev-vdW-DF2 its top was over 0.1 eV lower (about 14% of a typical barrier) in 24, and that much higher in 11. Only 10 of the lower ones were converged saddles that lead to the products, and those were at most 0.5 eV lower.", "As a test of the program alone, VASP made r²SCAN+rVV10 single points on the same structures for 1099 steps of smaller fragments without spin. Its barriers differed from our DFT code's by a mean 0.004 eV (0.6% of their mean size), and by at most 0.03."], "outcome": "The top is a saddle that was converged on DFT's forces, with a negative curvature along its mode. DFT relaxations from its two sides gave the structures before and after it. Those could stop at 0.05 eV/Å, so either may be a shelf and no true minimum.", "top_above_the_reactants_eV": {"rev-vdW-DF2": 0.74, "r²SCAN+rVV10": 0.81, "optB88-vdW": 0.79, "RPBE": 0.84, "range": "0.10 eV, 13% of their mean size (0.07 eV without RPBE)"}, "reaction_energy_eV": {"rev-vdW-DF2": -0.66, "r²SCAN+rVV10": -0.79, "optB88-vdW": -0.58, "RPBE": -0.4, "range": "0.39 eV, 64% of their mean size (0.21 eV without RPBE)", "signs": "agree"}, "rates": {"about": "By transition-state theory, at kT/h over the highest in free energy of the top and the two sides, with no tunnelling, diffusion or count of equivalent paths. Where two fragments meet, a constant is per site, and is to be multiplied by both coverages. The adsorbate's atoms vibrate harmonically on a rigid slab, with imaginary modes and those under 50 cm⁻¹ raised to that, which understates the entropy of what is loosely bound.", "°C": [200, 300, 400], "forward": {"rev-vdW-DF2_zero_point_change_to_the_top_eV": -0.25, "rev-vdW-DF2_prefactor_over_the_top_at_300_°C_per_s": "1.1e+13", "log10_rate_constant_per_s": {"rev-vdW-DF2": [7.7, 8.7, 9.4], "r²SCAN+rVV10": [7.0, 8.1, 8.9], "optB88-vdW": [7.2, 8.3, 9.1], "RPBE": [6.6, 7.8, 8.7], "range": [1.1, 0.9, 0.7], "range_without_RPBE": [0.7, 0.6, 0.5]}}, "backward": {"rev-vdW-DF2_zero_point_change_to_the_top_eV": -0.05, "rev-vdW-DF2_prefactor_over_the_top_at_300_°C_per_s": "1.0e+13", "log10_rate_constant_per_s": {"rev-vdW-DF2": [-1.5, 1.1, 2.9], "r²SCAN+rVV10": [-3.5, -0.6, 1.5], "optB88-vdW": [-1.2, 1.4, 3.1], "RPBE": [0.2, 2.5, 4.1], "range": [3.7, 3.1, 2.6], "range_without_RPBE": [2.3, 2.0, 1.6]}}}, "in_rev-vdW-DF2": {"apart": {"CHNH2*": "C to 3 Mo; N to 1 Mo", "CHNH*": "C to 4 Mo; H to 1 Mo; N to 3 Mo", "H*": "H to 2 Mo"}, "along_the_path": {"before": {"eV_against_the_top_on_the_structures_mesh": -0.73, "parting_N3–H4_Å": 1.03, "bonded": "C to 3 Mo; N to 1 Mo"}, "top": {"eV_against_the_top_on_the_structures_mesh": 0.0, "parting_N3–H4_Å": 1.47, "bonded": "C to 3 Mo; N to 1 Mo; H to 1 Mo"}, "after": {"eV_against_the_top_on_the_structures_mesh": -1.35, "parting_N3–H4_Å": 3.56, "bonded": "C to 2 Mo; N to 2 Mo; H to 2 Mo"}}, "at_the_top": {"bonds_to_the_slab_Å": {"C1–Mo(s)": [2.25, 2.31, 2.55], "N3–Mo(s)": [2.11], "H4–Mo(s)": [2.11]}, "own_bonds_Å": {"C1–H2": 1.11, "C1–N3": 1.41, "N3–H5": 1.03}, "bader_charge_e": -0.96, "bader_charges_e": {"C1": -0.19, "H2": 0.01, "N3": -1.08, "H4": -0.07, "H5": 0.37}, "work_function_eV": {"clean": 4.27, "with_it": 3.96}, "d_band_centre_of_the_bonded_atoms_when_clean_eV": -0.12, "largest_move_of_a_slab_atom_Å": 0.17, "wavenumbers_cm-1": "1321i 160 168 270 398 445 551 613 767 782 1030 1048 1225 2863 3345", "structure_Å": "C1 0.00 0.00 1.27; H2 -0.11 -0.62 2.18; N3 0.58 1.25 1.55; H4 0.04 2.38 0.77; H5 0.68 1.52 2.53; Mo(s) 0.48 -1.00 -0.69; Mo(s) -1.93 -0.41 0.06; Mo(s) 2.07 0.91 0.10; Mo(s) -1.23 3.88 0.00"}}, "run_times": ["a search for a fragment's poses with the learned potential PET-MAD (89 atoms): 128 s on 16 vCPUs (AMD EPYC).", "a search for a step's saddles with the learned potential PET-MAD (89 atoms): 336 s on 16 vCPUs (AMD EPYC).", "rev-vdW-DF2 search for a saddle and its ends in our DFT code, with the learned potential PET-MAD choosing the steps, 2 runs (89 atoms): 781 to 1,986 s each on 16 vCPUs (AMD EPYC, Intel Xeon).", "rev-vdW-DF2 relaxation of a slab in our DFT code (84 atoms): 71 s on 16 vCPUs (Intel Xeon).", "rev-vdW-DF2 single point on a slab in our DFT code, with a search for lower electronic states, 3 runs (84 to 89 atoms): 55 to 929 s each on 16 vCPUs (AMD EPYC, Intel Xeon).", "r²SCAN+rVV10 single point on a slab in our DFT code, with a search for lower electronic states, 2 runs (84 to 89 atoms): 183 to 398 s each on 16 vCPUs (AMD EPYC, Intel Xeon).", "optB88-vdW single point on a slab in our DFT code, with a search for lower electronic states, 2 runs (84 to 89 atoms): 81 to 104 s each on 16 vCPUs (AMD EPYC, Intel Xeon).", "RPBE single point on a slab in our DFT code, with a search for lower electronic states, 2 runs (84 to 89 atoms): 70 to 168 s each on 16 vCPUs (AMD EPYC, Intel Xeon).", "searches for saddles and their ends with a learned potential, and not DFT (89 atoms): 17 s on one shared H100.", "rev-vdW-DF2 force constants of an adsorbate by finite differences in our DFT code (89 atoms): 707 s on 16 vCPUs (AMD EPYC)."]}